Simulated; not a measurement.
{"formula": "Ba2ZnSbP", "space_group": "P2_1/m", "property": "infrared spectrum", "method": {"name": "r²SCAN+rVV10, from the harmonic vibrations at Γ and the Born charges, with the response to a field in r²SCAN", "program": "dft", "known_error": "In our tests of r²SCAN on 200 measured infrared and Raman lines of 41 crystals, half of the frequencies were within 1.6% and nine in ten within 7%, soft ones worst, but no intensity was compared with a measurement."}, "notes": ["By symmetry, the optical modes are 10Ag + 5Bg, seen in Raman spectra alone; and 4Au + 8Bu, seen in infrared spectra alone.", "Only a few kinds of bond are examined in naming a mode's motion, so it may also stretch others.", "The lines are at their harmonic, transverse frequencies. Stability away from Γ wasn't calculated. Intensities are areas, averaged over directions and for a mole of the formula as it's written. A relative one has the largest as 100, and is null where symmetry forbids the line. Brackets give the direction of the field that is absorbed. Only the main shares of the kinetic energy are given.", "The values leave out spin–orbit coupling.", "The remaining notes are on the crystal's structure and ground state.", "Without spin–orbit coupling, a narrow gap in r²SCAN+rVV10 of a compound of Sb, Te, Hg or Tl can be too wide as well as too narrow."], "structure": {"cell": {"a": 7.73, "b": 4.583, "c": 9.902, "beta": 106.8}, "sites": [["Ba", "2e", 0.1944, 0.25, 0.396], ["Ba", "2e", 0.2333, 0.25, 0.9665], ["Zn", "2e", 0.5196, 0.25, 0.7391], ["Sb", "2e", 0.6732, 0.25, 0.3034], ["P", "2e", 0.8245, 0.25, 0.8259]], "relaxed_in": "r²SCAN+rVV10", "starting_structure": "a calculated one from the Alexandria database"}, "values": {"infrared_active_lines": 12, "strongest_line_cm-1": 342, "its_intensity_km_per_mol": 576, "total_intensity_km_per_mol": 1901, "highest_polar_longitudinal_frequency_cm-1": 370, "lines": [{"frequency_cm-1": 47, "symmetry": "Ag", "relative_intensity": null, "raman_active": true, "kinetic_energy": "Ba 48%, Sb 42%"}, {"frequency_cm-1": 49, "symmetry": "Ag", "relative_intensity": null, "raman_active": true, "kinetic_energy": "Ba 60%, Sb 19%, Zn 18%"}, {"frequency_cm-1": 54, "symmetry": "Bu (⊥ b)", "relative_intensity": 7, "raman_active": false, "kinetic_energy": "Ba 85%"}, {"frequency_cm-1": 56, "symmetry": "Bg", "relative_intensity": null, "raman_active": true, "kinetic_energy": "Ba 66%, Zn 16%"}, {"frequency_cm-1": 63, "symmetry": "Bg", "relative_intensity": null, "raman_active": true, "kinetic_energy": "Sb 48%, Ba 25%, Zn 25%"}, {"frequency_cm-1": 67, "symmetry": "Ag", "relative_intensity": null, "raman_active": true, "kinetic_energy": "Sb 45%, Ba 37%"}, {"frequency_cm-1": 71, "symmetry": "Au (∥ b)", "relative_intensity": 3, "raman_active": false, "kinetic_energy": "Ba 62%, Sb 22%, Zn 16%"}, {"frequency_cm-1": 79, "symmetry": "Au (∥ b)", "relative_intensity": 1, "raman_active": false, "kinetic_energy": "Ba 75%"}, {"frequency_cm-1": 79, "symmetry": "Bg", "relative_intensity": null, "raman_active": true, "kinetic_energy": "Ba 100%"}, {"frequency_cm-1": 82, "symmetry": "Bu (⊥ b)", "relative_intensity": 15, "raman_active": false, "kinetic_energy": "Sb 66%, Ba 32%"}, {"frequency_cm-1": 85, "symmetry": "Bu (⊥ b)", "relative_intensity": 21, "raman_active": false, "kinetic_energy": "Ba 50%, Sb 47%"}, {"frequency_cm-1": 86, "symmetry": "Ag", "relative_intensity": null, "raman_active": true, "kinetic_energy": "Ba 86%"}, {"frequency_cm-1": 88, "symmetry": "Ag", "relative_intensity": null, "raman_active": true, "kinetic_energy": "Ba 57%, Sb 38%"}, {"frequency_cm-1": 103, "symmetry": "Ag", "relative_intensity": null, "raman_active": true, "kinetic_energy": "Ba 46%, Zn 41%"}, {"frequency_cm-1": 106, "symmetry": "Bu (⊥ b)", "relative_intensity": 2, "raman_active": false, "kinetic_energy": "Zn 82%, Ba 16%", "motion": "shifts ZnP groups"}, {"frequency_cm-1": 114, "symmetry": "Ag", "relative_intensity": null, "raman_active": true, "kinetic_energy": "Ba 49%, Zn 41%"}, {"frequency_cm-1": 121, "symmetry": "Bu (⊥ b)", "relative_intensity": 2, "raman_active": false, "kinetic_energy": "Ba 92%"}, {"frequency_cm-1": 149, "symmetry": "Au (∥ b)", "relative_intensity": 54, "raman_active": false, "kinetic_energy": "Zn 60%, Sb 39%", "motion": "stretches Zn–Sb"}, {"frequency_cm-1": 150, "symmetry": "Bg", "relative_intensity": null, "raman_active": true, "kinetic_energy": "Zn 59%, Sb 40%", "motion": "stretches Zn–Sb"}, {"frequency_cm-1": 162, "symmetry": "Ag", "relative_intensity": null, "raman_active": true, "kinetic_energy": "Zn 52%, Sb 22%, P 17%", "motion": "shifts ZnP groups"}, {"frequency_cm-1": 167, "symmetry": "Bu (⊥ b)", "relative_intensity": 2, "raman_active": false, "kinetic_energy": "Zn 57%, Sb 21%, P 16%", "motion": "shifts ZnP groups"}, {"frequency_cm-1": 200, "symmetry": "Au (∥ b)", "relative_intensity": 68, "raman_active": false, "kinetic_energy": "P 92%", "motion": "turns ZnP groups"}, {"frequency_cm-1": 201, "symmetry": "Bg", "relative_intensity": null, "raman_active": true, "kinetic_energy": "P 92%", "motion": "turns ZnP groups"}, {"frequency_cm-1": 205, "symmetry": "Bu (⊥ b)", "relative_intensity": 55, "raman_active": false, "kinetic_energy": "P 92%", "motion": "turns ZnP groups"}, {"frequency_cm-1": 206, "symmetry": "Ag", "relative_intensity": null, "raman_active": true, "kinetic_energy": "P 88%", "motion": "turns ZnP groups"}, {"frequency_cm-1": 342, "symmetry": "Bu (⊥ b)", "relative_intensity": 100, "raman_active": false, "kinetic_energy": "P 75%, Zn 24%", "motion": "stretches Zn–P"}, {"frequency_cm-1": 352, "symmetry": "Ag", "relative_intensity": null, "raman_active": true, "kinetic_energy": "P 77%, Zn 22%", "motion": "stretches Zn–P"}]}, "ground_state": {"method": "r²SCAN+rVV10", "program": "dft", "energy_above_hull_meV_per_atom": 8, "magnetic_order": "none"}, "notes_on_the_results": {"notes": ["The Born charges, as means over directions and each element's atoms, are 2.63 for Ba, 1.37 for Zn, −3.12 for Sb and −3.52 for P. A line's dipole needn't follow from the mean Born charges, since their principal values run from −0.25 to 2.73 for Zn, from −4.31 to −2.37 for Sb and from −4.26 to −2.83 for P."]}, "run_times": {"this_property": ["r²SCAN+rVV10 finite-difference Γ-point phonons with their ground state (10 atoms, 120 k-points): 1.9 min on 16 vCPUs (AMD EPYC).", "r²SCAN DFPT permittivity and Born charges with their ground state (10 atoms, 120 k-points, further k-points of its own for the field's response): 97 s on 16 vCPUs (AMD EPYC).", "Together these used 57 vCPU-minutes."]}}